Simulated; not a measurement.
{"what": "Modifying a surface, as before an etch: added S, on bare Mo(110)", "coverage": "4 S atoms in the cell, which is 4.8 per nm², or 1/3 for each (1×1) cell of the unreconstructed face", "series": "The coverage changes, through 1, 3, 4, 6, 9 and 12 in the cell.", "method": "Plane-wave PAW DFT in our DFT code, with a smooth cutoff centred on 570 eV, a shifted 4×4 mesh, a dipole correction, and Gaussian smearing of 0.2 eV, extrapolated to zero. Slabs and gases were relaxed in r²SCAN+rVV10. RPBE and rev-vdW-DF2 are single points on the r²SCAN+rVV10 structures and lattice, and of those only rev-vdW-DF2 has dispersion. The cell keeps the untreated lattice, so a modified layer can be strained. Energies have no zero-point, thermal or spin–orbit terms, and none is a barrier. Each slab's energy had a search for lower electronic states, spin-polarised ones included. Each gas is the lowest of a few shapes, in each functional's own lowest spin, which needn't be the measured ground state.", "starting_surface": "Mo₆₀, over 83.9 Å². The slab was cut from the bulk crystal, with 5 atomic layers. The lowest 2 are held at the bulk's places.", "search": "Basin hopping with short anneals, on the learned potentials PET-MAD-XS and PET-MAD-S (1.6), which have no spin, tried 7,823 structures, with the added atoms on the surface, in its bonds and beneath it. The lowest structures at a lower coverage (repeated at other sites) were also tried here, first on a learned potential. The surface's own atoms could move, but none was added or lost. A structure didn't count if a molecule had come off, if two like added atoms had bonded, if one lay among the held atoms, or if it stood over 6 Å above the starting top. DFT calculated 15 of them and relaxed 5, with PET-MAD-S choosing the optimiser's steps. DFT ranked them without spin, apart from the few that had a search for lower states. The lowest in this cell needn't be the real surface's form, nor one that it can reach.", "known_errors": "This kind's check against measurements passed for structures, and missed for energies and levels. In r²SCAN+rVV10, 25 bond lengths of adatoms on metals, Si and Ge were off by a mean 1.3% (0.03 Å), and the commonest site was right in all 30 layers, though for I on Ni(100) the lowest structure was a rebuilt one, and not the measured overlayer. It overbound H, O, Cl and I on metals by a mean 12% of the bond to the free atom (0.41 eV in 14 cases, against a mark of 8%), and by 28% in the four with a halogen. On those 14, rev-vdW-DF2 erred by 12% and RPBE by 5%. They take the lowest calculated coverage, which can be below the measured one. In r²SCAN+rVV10, eight changes of a work function, ionisation energy or electron affinity were off by a mean 38% (0.51 eV, against a mark of 25%), and 11 of 12 measured signs were right. The largest error was 87% (2.6 eV), for O on diamond, where the search found a rebuilt layer that the real surface needn't have. Against nine measured enthalpies of reactions among main-group gases, the bare electronic energies were off by a mean 2% (0.16 eV) in r²SCAN+rVV10, 8% in RPBE, 5% in rev-vdW-DF2 and 2% in HSE06. Against four of tungsten's fluorides, which also lack spin–orbit coupling, r²SCAN+rVV10 overbound by a mean 7% (0.9 eV). Removal energies haven't been checked against measurements, and aren't etch rates. They can jump by several eV between coverages, with how well the hole heals. Of about 1,600 whose remaining atoms another calculation also reached, a fifth were over 10% lower with the rest in its lowest known form. RPBE's removal energies can be far below the others'. In one test each on Si, TiN and HfO₂, relaxing the slabs in RPBE at its own volume raised them by 1, 5 and 19% (up to 0.65 eV), which closed under a fifth of that difference. A second search, twice as hard and from another seed, ended over 0.05 eV a cell above or below the first in 3 of 78 plain overlayers, and in 33 of 76 rebuilt layers. Those 33 differed by a median 3% of the mean reaction energy (0.04 eV), and four by over 10%. On the same structures and one k-point, VASP differed from our DFT code by a mean 0.7% in both 173 reaction energies (0.01 eV) and 100 removal energies (0.03 eV). We relaxed two coverages of F on this face again in r²SCAN+rVV10, on a slab with two more free layers. That moved their mean energies from F₂ by under 1%, and their changes of the work function by at most 0.07 eV (3%).", "lowest_structure_in_r²SCAN+rVV10": "The added atoms lie on the surface, and break none of its back bonds.", "reaction_energies_eV (negative is downhill)": [{"reaction": "1/2 S₂(g) → S(surface)", "mean_from_the_starting_surface": {"r²SCAN+rVV10": -3.99, "RPBE": -3.29, "rev-vdW-DF2": -3.78}, "methods_on_its_sign": "they agree", "mean_from_3_to_4_in_the_cell": {"r²SCAN+rVV10": -3.59, "RPBE": -2.95, "rev-vdW-DF2": -3.46}}, {"reaction": "S(g) → S(surface)", "mean_from_the_starting_surface": {"r²SCAN+rVV10": -6.42, "RPBE": -5.64, "rev-vdW-DF2": -6.25}, "methods_on_its_sign": "they agree"}, {"reaction": "H₂S(g) → S(surface) + H₂(g)", "mean_from_the_starting_surface": {"r²SCAN+rVV10": -3.18, "RPBE": -2.53, "rev-vdW-DF2": -3.02}, "methods_on_its_sign": "they agree"}], "taking_off_an_atom": {"about": "The energy to take one atom of the surface into the gas, alone or with ligands from within 5 Å. PET-MAD-S ranked up to 12 unlike atoms that have enough within that reach, mostly with only their own and the nearest others, and DFT relaxed what the easiest of those left behind. That had no further search, so each value is an upper bound on its reaction's energy in this cell. A lone atom was taken from a modified site. Bonds and moves are net changes, since a like atom can drop into the hole. Only these products were tried.", "from_this_surface": [{"leaves_as": "Mo(g)", "its_unpaired_electrons_in_r²SCAN+rVV10": 6, "energy_eV": {"r²SCAN+rVV10": 7.16, "RPBE": 6.54, "rev-vdW-DF2": 7.85}, "methods_on_the_sign": "they agree", "bonds_cut": {"Mo–Mo": 6, "Mo–S": 1}, "atoms_tried": 6, "largest_move_of_the_rest_Å": 0.35}], "from_the_starting_surface": [{"leaves_as": "Mo(g)", "its_unpaired_electrons_in_r²SCAN+rVV10": 6, "energy_eV": {"r²SCAN+rVV10": 7.62, "RPBE": 7.07, "rev-vdW-DF2": 8.24}, "methods_on_the_sign": "they agree", "bonds_cut": {"Mo–Mo": 6}, "atoms_tried": 1, "largest_move_of_the_rest_Å": 0.08}]}, "the_modified_layer": {"about": "All in r²SCAN+rVV10, as means over each group. For the surface's own atoms, two numbers are the values before and after the modification. Bonds are judged by distance. A back bond joins two of the starting surface's atoms, other than H and terminal groups, and counts as broken once it's 25% longer or another atom has gone into it. ICOHP (more negative for a stronger covalent bond, and not a bond energy) and the bond order ICOBI come from our DFT code's own, still provisional projection, and compare only between bonds of the same elements. Bader's charges are left out where their basins are in doubt. Löwdin's depend on the projection, and show only trends.", "added_atoms": [{"atoms": "3 S, bonded to 3 Mo", "height_over_those_Å": 1.73, "Bader_charge_e": -0.83, "Löwdin_charge_e": -0.3, "S–Mo": {"length_Å": 2.428, "range_Å": [2.36, 2.5], "ICOHP_eV": -3.21, "ICOBI": 0.55}}, {"atoms": "1 S, bonded to 4 Mo", "height_over_those_Å": 1.66, "Bader_charge_e": -0.89, "Löwdin_charge_e": -0.34, "S–Mo": {"length_Å": 2.555, "range_Å": [2.38, 2.77], "ICOHP_eV": -2.57, "ICOBI": 0.43}}], "lowest_and_highest_added_atom_over_the_starting_top_Å": [1.73, 1.88], "mean_distance_to_the_nearest_like_added_atom_Å": {"S": 3.54}, "the_surface's_atoms": [{"atoms": "7 Mo, bonded to 1 S of the added atoms", "rise_Å": 0.03, "Bader_charge_e": [-0.07, 0.2], "change_of_Löwdin_charge_e": 0.12, "back_bonds_an_atom": {"before": 6.0, "kept": 6.0}, "kept_back_bonds": {"to": "Mo", "length_Å": [2.695, 2.704], "ICOHP_eV": [-2.27, -2.12], "ICOBI": [0.627, 0.563]}}, {"atoms": "3 Mo, bonded to 2 S of the added atoms", "rise_Å": 0.12, "Bader_charge_e": [-0.07, 0.4], "change_of_Löwdin_charge_e": 0.19, "back_bonds_an_atom": {"before": 6.0, "kept": 6.0}, "kept_back_bonds": {"to": "Mo", "length_Å": [2.695, 2.745], "ICOHP_eV": [-2.27, -1.92], "ICOBI": [0.627, 0.503]}}], "broken_back_bonds_in_the_cell": 0}, "levels_eV": {"work_function_before_and_after": {"r²SCAN+rVV10": [4.66, 5.11], "RPBE": [4.38, 4.87], "rev-vdW-DF2": [4.78, 5.18]}, "its_change": {"r²SCAN+rVV10": 0.45, "RPBE": 0.49, "rev-vdW-DF2": 0.4}}, "other_structures": {"others_that_r²SCAN+rVV10_relaxed_to_within_0.01_to_0.2_eV_a_cell": 0, "some_with_other_sites_or_bonds (which needn't be the next lowest)": [{"r²SCAN+rVV10_energy_above_this_one_eV_a_cell": 0.22, "added_atoms": "3 S bonded to 4 Mo; 1 S bonded to 3 Mo. Broken bonds of the surface's own: 0."}]}, "structure": {"about": "Relaxed in r²SCAN+rVV10, in Cartesian Å, and without its 36 deepest atoms.", "cell": [[10.428, 0.0, 0.0], [-3.792, 8.044, 0.0], [0.0, 0.0, 28.0]], "added": ["S 8.28 0.86 12.69", "S 4.93 0.35 12.57", "S 0.39 3.11 12.57", "S 6.20 5.29 12.54"], "others": ["Mo 5.22 7.35 10.96", "Mo 6.68 0.68 10.90", "Mo 9.44 1.99 10.90", "Mo 7.10 3.38 10.88", "Mo -0.47 4.73 10.86", "Mo 4.24 2.03 10.86", "Mo 4.66 4.66 10.83", "Mo -2.77 6.07 10.83", "Mo 1.44 0.64 10.82", "Mo 2.39 6.00 10.82", "Mo -0.02 7.35 10.80", "Mo 1.93 3.35 10.80", "Mo 5.70 2.67 8.73", "Mo 3.78 6.71 8.72", "Mo 0.00 0.01 8.72", "Mo 8.54 4.00 8.72", "Mo 6.16 5.36 8.69", "Mo 2.84 1.34 8.69", "Mo 0.95 5.36 8.69", "Mo 8.07 1.32 8.66", "Mo 0.49 2.71 8.65", "Mo 5.18 0.00 8.65", "Mo -1.43 6.69 8.60", "Mo 3.34 4.02 8.60"]}, "run_times": ["r²SCAN+rVV10 relaxation of the starting surface in our DFT code, with other functionals' single points (60 atoms): 2,404 s on 16 vCPUs (AMD EPYC).", "r²SCAN+rVV10 relaxations of a gas in our DFT code, with other functionals' single points, 5 runs (1 to 3 atoms): 29 to 924 s each on 8 vCPUs (AMD EPYC).", "relaxations with the treatment undone, on the learned potential PET-MAD-S (1.6): 30 s on 32 vCPUs (Intel Xeon).", "r²SCAN+rVV10 relaxations of the surfaces that products leave behind, in our DFT code, with other functionals' single points, 2 runs (59 to 63 atoms): 1,392 to 3,027 s each on 32 vCPUs (AMD EPYC, Intel Xeon).", "basin hopping on the learned potentials PET-MAD-XS and PET-MAD-S (1.6), 2 runs (64 atoms): 368 to 740 s each on 16 vCPUs (AMD EPYC, Intel Xeon).", "r²SCAN+rVV10 relaxations of a coverage's candidates in our DFT code, with other functionals' single points (64 atoms): 2,794 s on 32 vCPUs (AMD EPYC).", "relaxations with a learned potential, and not DFT (64 atoms): 1 s on one shared H100."]}